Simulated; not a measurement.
{"series": "Wet etching by H₂O₂, as an oxidant, with 3 further water molecules: Si–GeH₃, with H or GeH₃ on the centre", "what_changes": "the number of GeH₃ groups on the centre", "about": "These values are gathered from the members' own records, and the series may have further members that aren't given here. A pair of members is compared in the methods that have both. The methods disagree on it if two put it in opposite orders, each by more than any stated margin, and it's otherwise too close to tell if one is within that margin. Signs are counted likewise. A percentage is null where the mean size is within the margin. Agreement between methods doesn't show that they're right.", "quantities": [{"quantity": "the free energy of the whole reaction with the neutral reagent, between separate molecules with no explicit water at 25 °C, in kJ/mol", "methods_and_checks": ["Each cluster is a free molecule, whose name gives the bond that breaks after a dash, or as atoms 1 and 2 of its SMILES, and one step's rate isn't a film's etch rate. The functionals' values are def2-TZVPD single points by PySCF 2.15.1, in SMD water unless another continuum is named, on B3LYP-D4's structures, which a learned potential proposed, and with B3LYP-D4's vibrations. Any CCSD(T) is Psi4 1.11's DLPNO, with MP2's correction to the basis limit and ωB97M-V's solvation. The separate reactants are the cluster alone, and the etchant with its waters, each at 1 mol/L but for water, which is pure.", "Against eight measured equilibria, ωB97M-V's net reactions are 28 kJ/mol (109%) too favourable for the four in which HF replaces a borate's OH, and 6 (47%) off on average for the rest."], "members": [{"member": "SiH₃–GeH₃", "ωB97M-V": -427.3, "PBE0-D3(BJ)": -405.8, "r²SCAN-D4": -416.5, "LC-ωPBE-D3(BJ)": -420.4, "CCSD(T)": -434.1, "ωB97M-V in C-PCM": -424.4}, {"member": "SiH₂(GeH₃)–GeH₃", "ωB97M-V": -418.2, "PBE0-D3(BJ)": -396.6, "r²SCAN-D4": -407.6, "LC-ωPBE-D3(BJ)": -411.7, "CCSD(T)": -424.5, "ωB97M-V in C-PCM": -415.4}, {"member": "SiH(GeH₃)₂–GeH₃", "ωB97M-V": -408.1, "PBE0-D3(BJ)": -386.6, "r²SCAN-D4": -397.8, "LC-ωPBE-D3(BJ)": -401.7, "CCSD(T)": -414.5, "ωB97M-V in C-PCM": -405.4}, {"member": "Si(GeH₃)₃–GeH₃", "ωB97M-V": -399.2, "PBE0-D3(BJ)": -377.5, "r²SCAN-D4": -389.2, "LC-ωPBE-D3(BJ)": -392.1, "CCSD(T)": -405.2, "ωB97M-V in C-PCM": -396.7}], "agreement": {"margin": 4.0, "all methods": {"on_each_member's_sign": {"agree": 4, "disagree": 0}, "on_each_pair's_order": {"agree": 6, "disagree": 0}}, "PBE0-D3(BJ) against ωB97M-V": {"on_each_member's_sign": {"agree": 4, "disagree": 0}, "on_each_pair's_order": {"agree": 6, "disagree": 0}, "mean_difference": 21.6, "mean_absolute_difference_as_percent_of_the_mean_size": 5.2, "mean_absolute_difference_in_changes_between_members_as_percent_of_their_mean_size": 0.7}, "r²SCAN-D4 against ωB97M-V": {"on_each_member's_sign": {"agree": 4, "disagree": 0}, "on_each_pair's_order": {"agree": 6, "disagree": 0}, "mean_difference": 10.4, "mean_absolute_difference_as_percent_of_the_mean_size": 2.5, "mean_absolute_difference_in_changes_between_members_as_percent_of_their_mean_size": 2.9}, "LC-ωPBE-D3(BJ) against ωB97M-V": {"on_each_member's_sign": {"agree": 4, "disagree": 0}, "on_each_pair's_order": {"agree": 6, "disagree": 0}, "mean_difference": 6.73, "mean_absolute_difference_as_percent_of_the_mean_size": 1.6, "mean_absolute_difference_in_changes_between_members_as_percent_of_their_mean_size": 2.6}, "CCSD(T) against ωB97M-V": {"on_each_member's_sign": {"agree": 4, "disagree": 0}, "on_each_pair's_order": {"agree": 6, "disagree": 0}, "mean_difference": -6.38, "mean_absolute_difference_as_percent_of_the_mean_size": 1.5, "mean_absolute_difference_in_changes_between_members_as_percent_of_their_mean_size": 2.6}, "ωB97M-V in C-PCM against ωB97M-V": {"on_each_member's_sign": {"agree": 4, "disagree": 0}, "on_each_pair's_order": {"agree": 6, "disagree": 0}, "mean_difference": 2.73, "mean_absolute_difference_as_percent_of_the_mean_size": 0.7, "mean_absolute_difference_in_changes_between_members_as_percent_of_their_mean_size": 1.4}}}, {"quantity": "the free-energy barrier at 25 °C, in kJ/mol, as the largest rise from the separate reactants, their complex or an intermediate", "methods_and_checks": ["Each cluster is a free molecule, whose name gives the bond that breaks after a dash, or as atoms 1 and 2 of its SMILES, and one step's rate isn't a film's etch rate. The functionals' values are def2-TZVPD single points by PySCF 2.15.1, in SMD water unless another continuum is named, on B3LYP-D4's structures, which a learned potential proposed, and with B3LYP-D4's vibrations. Any CCSD(T) is Psi4 1.11's DLPNO, with MP2's correction to the basis limit and ωB97M-V's solvation. The separate reactants are the cluster alone, and the etchant with its waters, each at 1 mol/L but for water, which is pure. Every method's barrier is along the path whose top is the lowest found by ωB97M-V, though it may start from a minimum beside that path, and every method's highest free energy is on that same path, which needn't be the lowest by the other methods. These calculations missed their check against measurements. ωB97M-V's barriers are 13 kJ/mol (17%) off on average for molecules in water, and order 49 of 53 clearly different pairs rightly, but its differences are about as far off as the measured ones are large. Against films' etch rates it's 27 kJ/mol (30%) off for Si, Ge and their compounds, and 44 (54%) too low for metals' oxides. It orders only 24 of 35 clear pairs of films rightly, and wrongly makes nitride faster than silica in dilute HF, and Ge slower than Si in H₂O₂.", "In our oxidations by peroxides, ωB97M-V is on average 14 kJ/mol (about 12% of the barrier) above CCSD(T) at 100 highest saddles whose O–O is over 1.7 Å, by up to 49, but on average level with it at 292 shorter ones. So a barrier with a long O–O is probably too high, and its choice between two mechanisms with unlike O–O lengths is unreliable.", "The products' complex is the lowest oxidised form that was found, which may lie further steps beyond the last saddle."], "members": [{"member": "SiH₂(GeH₃)–GeH₃", "note": "Oxidation in several steps.", "ωB97M-V": 129.0, "PBE0-D3(BJ)": 115.1, "r²SCAN-D4": 90.6, "LC-ωPBE-D3(BJ)": 145.4, "CCSD(T)": 132.1, "ωB97M-V in C-PCM": 137.3}, {"member": "SiH(GeH₃)₂–GeH₃", "note": "Oxidation in one step.", "ωB97M-V": 146.0, "PBE0-D3(BJ)": 125.5, "r²SCAN-D4": 87.8, "LC-ωPBE-D3(BJ)": 171.6, "ωB97M-V in C-PCM": 154.7}, {"member": "Si(GeH₃)₃–GeH₃", "note": "Oxidation in several steps.", "ωB97M-V": 135.3, "PBE0-D3(BJ)": 128.7, "r²SCAN-D4": 101.3, "LC-ωPBE-D3(BJ)": 156.5, "ωB97M-V in C-PCM": 139.1}], "agreement": {"margin": 4.0, "all methods": {"on_each_member's_sign": {"agree": 3, "disagree": 0}, "on_each_pair's_order": {"agree": 0, "disagree": 1, "too_close_to_tell": 2}}, "PBE0-D3(BJ) against ωB97M-V": {"on_each_member's_sign": {"agree": 3, "disagree": 0}, "on_each_pair's_order": {"agree": 2, "disagree": 0, "too_close_to_tell": 1}, "mean_difference": -13.7, "mean_absolute_difference_as_percent_of_the_mean_size": 10.0, "mean_absolute_difference_in_changes_between_members_as_percent_of_their_mean_size": 81.8}, "r²SCAN-D4 against ωB97M-V": {"on_each_member's_sign": {"agree": 3, "disagree": 0}, "on_each_pair's_order": {"agree": 1, "disagree": 1, "too_close_to_tell": 1}, "mean_difference": -43.5, "mean_absolute_difference_as_percent_of_the_mean_size": 31.8, "mean_absolute_difference_in_changes_between_members_as_percent_of_their_mean_size": 142.4}, "LC-ωPBE-D3(BJ) against ωB97M-V": {"on_each_member's_sign": {"agree": 3, "disagree": 0}, "on_each_pair's_order": {"agree": 3, "disagree": 0}, "mean_difference": 21.1, "mean_absolute_difference_as_percent_of_the_mean_size": 15.4, "mean_absolute_difference_in_changes_between_members_as_percent_of_their_mean_size": 54.1}, "ωB97M-V in C-PCM against ωB97M-V": {"on_each_member's_sign": {"agree": 3, "disagree": 0}, "on_each_pair's_order": {"agree": 2, "disagree": 0, "too_close_to_tell": 1}, "mean_difference": 6.93, "mean_absolute_difference_as_percent_of_the_mean_size": 5.1, "mean_absolute_difference_in_changes_between_members_as_percent_of_their_mean_size": 28.8}}}, {"quantity": "the path's highest free energy above the separate reactants at 25 °C, in kJ/mol", "methods_and_checks": ["Each cluster is a free molecule, whose name gives the bond that breaks after a dash, or as atoms 1 and 2 of its SMILES, and one step's rate isn't a film's etch rate. The functionals' values are def2-TZVPD single points by PySCF 2.15.1, in SMD water unless another continuum is named, on B3LYP-D4's structures, which a learned potential proposed, and with B3LYP-D4's vibrations. Any CCSD(T) is Psi4 1.11's DLPNO, with MP2's correction to the basis limit and ωB97M-V's solvation. The separate reactants are the cluster alone, and the etchant with its waters, each at 1 mol/L but for water, which is pure. Every method's barrier is along the path whose top is the lowest found by ωB97M-V, though it may start from a minimum beside that path, and every method's highest free energy is on that same path, which needn't be the lowest by the other methods. These calculations missed their check against measurements. ωB97M-V's barriers are 13 kJ/mol (17%) off on average for molecules in water, and order 49 of 53 clearly different pairs rightly, but its differences are about as far off as the measured ones are large. Against films' etch rates it's 27 kJ/mol (30%) off for Si, Ge and their compounds, and 44 (54%) too low for metals' oxides. It orders only 24 of 35 clear pairs of films rightly, and wrongly makes nitride faster than silica in dilute HF, and Ge slower than Si in H₂O₂.", "In our oxidations by peroxides, ωB97M-V is on average 14 kJ/mol (about 12% of the barrier) above CCSD(T) at 100 highest saddles whose O–O is over 1.7 Å, by up to 49, but on average level with it at 292 shorter ones. So a barrier with a long O–O is probably too high, and its choice between two mechanisms with unlike O–O lengths is unreliable.", "The products' complex is the lowest oxidised form that was found, which may lie further steps beyond the last saddle."], "members": [{"member": "SiH₂(GeH₃)–GeH₃", "ωB97M-V": 129.0, "PBE0-D3(BJ)": 115.1, "r²SCAN-D4": 90.6, "LC-ωPBE-D3(BJ)": 145.4, "CCSD(T)": 132.1, "ωB97M-V in C-PCM": 137.3}, {"member": "SiH(GeH₃)₂–GeH₃", "ωB97M-V": 146.0, "PBE0-D3(BJ)": 125.5, "r²SCAN-D4": 87.8, "LC-ωPBE-D3(BJ)": 171.6, "ωB97M-V in C-PCM": 154.7}, {"member": "Si(GeH₃)₃–GeH₃", "ωB97M-V": 135.3, "PBE0-D3(BJ)": 128.7, "r²SCAN-D4": 101.3, "LC-ωPBE-D3(BJ)": 156.5, "ωB97M-V in C-PCM": 139.1}], "agreement": {"margin": 4.0, "all methods": {"on_each_member's_sign": {"agree": 3, "disagree": 0}, "on_each_pair's_order": {"agree": 0, "disagree": 1, "too_close_to_tell": 2}}, "PBE0-D3(BJ) against ωB97M-V": {"on_each_member's_sign": {"agree": 3, "disagree": 0}, "on_each_pair's_order": {"agree": 2, "disagree": 0, "too_close_to_tell": 1}, "mean_difference": -13.7, "mean_absolute_difference_as_percent_of_the_mean_size": 10.0, "mean_absolute_difference_in_changes_between_members_as_percent_of_their_mean_size": 81.8}, "r²SCAN-D4 against ωB97M-V": {"on_each_member's_sign": {"agree": 3, "disagree": 0}, "on_each_pair's_order": {"agree": 1, "disagree": 1, "too_close_to_tell": 1}, "mean_difference": -43.5, "mean_absolute_difference_as_percent_of_the_mean_size": 31.8, "mean_absolute_difference_in_changes_between_members_as_percent_of_their_mean_size": 142.4}, "LC-ωPBE-D3(BJ) against ωB97M-V": {"on_each_member's_sign": {"agree": 3, "disagree": 0}, "on_each_pair's_order": {"agree": 3, "disagree": 0}, "mean_difference": 21.1, "mean_absolute_difference_as_percent_of_the_mean_size": 15.4, "mean_absolute_difference_in_changes_between_members_as_percent_of_their_mean_size": 54.1}, "ωB97M-V in C-PCM against ωB97M-V": {"on_each_member's_sign": {"agree": 3, "disagree": 0}, "on_each_pair's_order": {"agree": 2, "disagree": 0, "too_close_to_tell": 1}, "mean_difference": 6.93, "mean_absolute_difference_as_percent_of_the_mean_size": 5.1, "mean_absolute_difference_in_changes_between_members_as_percent_of_their_mean_size": 28.8}}}]}